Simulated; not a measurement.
{"formula": "Bi2F7", "space_group": "P2_1/m", "property": "refractive index and optical absorption", "method": {"name": "r²SCAN+rVV10 by independent particles, moved to HSE06's gap, without excitons, local fields, phonons or spin–orbit coupling", "program": "dft", "known_error": "In our tests on 54 crystals with direct gaps over 1.2 eV, it missed the refractive index measured below the gap by 3% on average, while Abbe numbers were about a quarter too high, and absorption near the edge was often only half the measured."}, "notes": ["Local fields would lower the index and the absorption most for light polarised perpendicular to its layers. In our tests on four layered semiconductors, that index less the one within the layers was 0.2 to 0.6 too high, so a large birefringence may be half the real one, and a small one many times too small or of the wrong sign. If p, d or f levels of Bi form a band edge, spin–orbit coupling mixes them, which can brighten a weak or forbidden transition, though not one that parity forbids, and can shrink the spread between polarisations.", "The onsets share the error of HSE06's gap. In our tests on 150 semiconductors to which it gave 1 to 4 eV, HSE06 missed the measured gap by 0.3 eV on average, and was up to about 1 eV too narrow in ionic ones.", "Coordinates of k are in the reciprocal axes of the conventional cell.", "The remaining notes are on the crystal's structure and ground state.", "The gap of a halide in r²SCAN+rVV10 is typically 25 to 35% too narrow, by our tests."], "caution": "Some of these results are doubtful; see the notes after them.", "structure": {"cell": {"a": 4.486, "b": 10.826, "c": 10.792, "beta": 92.42}, "sites": [["Bi", "2e", 0.1141, 0.25, 0.4745], ["Bi", "2e", 0.7021, 0.25, 0.0825], ["Bi", "4f", 0.3116, 0.5626, 0.2228], ["F", "2e", 0.4278, 0.25, 0.9161], ["F", "2e", 0.394, 0.25, 0.6257], ["F", "2e", 0.8393, 0.25, 0.3239], ["F", "2e", 0.9074, 0.25, 0.7786], ["F", "4f", 0.138, 0.0009, 0.7728], ["F", "4f", 0.123, 0.6165, 0.4466], ["F", "4f", 0.2029, 0.5795, 0.0298], ["F", "4f", 0.3542, 0.1152, 0.3992], ["F", "4f", 0.337, 0.131, 0.143]], "relaxed_in": "r²SCAN+rVV10", "starting_structure": "a guess, made by putting other elements into another crystal's structure, and relaxing or resizing it with learned potentials"}, "values": {"refractive_index_at_long_wavelengths": 1.76, "electronic_permittivity": 3.11, "refractive_index_at_589_nm": 1.82, "refractive_index_at_589_nm_by_polarisation": {"nearly perpendicular to the bc plane": 1.77, "along b": 1.82, "at 7° from c": 1.86}, "birefringence_at_long_wavelengths": 0.051, "birefringence_at_589_nm": 0.084, "abbe_number": 15, "onset_of_direct_absorption_at_1_per_μm_eV": 3.09, "onset_above_band_gap_eV": 0.29, "onset_of_direct_absorption_at_10_per_μm_eV": 3.26, "direct_absorption_at_589_nm_per_μm": 0, "efficiency_of_an_ideal_solar_cell_0.5_μm_thick_by_direct_absorption_percent": 4.0}, "ground_state": {"method": "r²SCAN+rVV10", "program": "dft", "energy_above_hull_meV_per_atom": 16, "magnetic_order": "none"}, "notes_on_the_results": {"notes": ["Every transition is moved up by 0.86 eV, which makes the least direct gap 2.91 eV, as in HSE06. The band gap in HSE06 is 2.80 eV, and without phonons nothing is absorbed between the two.", "The transition across r²SCAN+rVV10's least direct gap, at the zone-boundary point k = (0.5, 0, 0), is weak: its Kane energy 2|p|²/m is 0.08 eV, as a mean over polarisations. No transition at that point up to 3.0 eV higher has a mean Kane energy of 1 eV.", "Some polarisation reaches 1 per μm at 2.93 eV, and at 3.15 eV all of them do, a spread of 0.22 eV. The first polarisation lies along b and the last at 26° from a, 90° apart.", "Up to 10 eV, the mean ε₂, smoothed by 0.1 eV, has peaks of 1.5 at 3.4 eV, 0.83 at 5.3 eV, 0.63 at 6.0 eV and 5.4 at 8.2 eV.", "Sunlight (AM1.5G) offers 3.1 mA/cm² above the band gap of 2.80 eV, of which a film 500 nm thick on a mirror, with no reflection at its front, absorbs 1.8 by direct transitions. With only the radiative loss of a perfect absorber with that gap, a film's efficiency would be 4.0%.", "Spin–orbit coupling, which is left out, widens the least direct gap by 0.08 eV, and may move the onsets by as much.", "The remaining notes are on the crystal's structure and ground state.", "The crystal's relaxation moved far from the starting structure."]}, "run_times": {"this_property": ["HSE06 single point with band energies (36 atoms, 20 k-points, bands at 6 k-points): 48 s on 16 vCPUs (AMD EPYC).", "r²SCAN+rVV10 single point with independent-particle optics (36 atoms, 32 k-points, 269 bands, k·p interpolation between the k-points): 64 s on 16 vCPUs (AMD EPYC).", "r²SCAN+rVV10 single point with independent-particle optics (36 atoms, 32 k-points, 1 k-point for the optics, 52 empty bands): 28 s on 16 vCPUs (AMD EPYC).", "Together these used 37 vCPU-minutes."]}}